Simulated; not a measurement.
{"formula": "C19H11Br2NO", "space_group": "P-1", "property": "refractive index and optical absorption", "method": {"name": "r²SCAN+rVV10 by independent particles, moved to HSE06's gap, without excitons, local fields, phonons or spin–orbit coupling", "program": "dft", "known_error": "In our tests on three crystals of molecules or rare-gas atoms the refractive index was 6 to 9% too high, partly because their relaxed cells are denser than the measured ones."}, "notes": ["Local fields, which are strong in a molecule or a molecular ion, would lower the index most along its bonds, and can halve the birefringence, though they hardly changed a carbonate's.", "The onsets rest on HSE06's gap, which is too narrow in such crystals, and leave out excitons, which lower a real edge and so take back much of that error, or reverse it. In our two tests, that gap lay 0.3 and 0.4 eV above the measured edge of absorption.", "Coordinates of k are in the reciprocal axes of the conventional cell.", "The remaining notes are on the crystal's structure and ground state.", "In a crystal of molecules, the gap in r²SCAN+rVV10 was typically 35 to 45% narrower than by G₀W₀ in our tests."], "values": {"refractive_index_at_long_wavelengths": 1.9, "electronic_permittivity": 3.63, "refractive_index_at_589_nm": 1.98, "refractive_index_at_589_nm_by_polarisation": {"at 30° from a": 1.66, "at 32° from b": 2.07, "at 59° from c": 2.18}, "birefringence_at_long_wavelengths": 0.436, "birefringence_at_589_nm": 0.512, "abbe_number": 14, "onset_of_direct_absorption_at_1_per_μm_eV": 3.54, "onset_above_band_gap_eV": 0.08, "onset_of_direct_absorption_at_10_per_μm_eV": 3.72, "direct_absorption_at_589_nm_per_μm": 0, "efficiency_of_an_ideal_solar_cell_0.5_μm_thick_by_direct_absorption_percent": 1.1}, "structure": {"cell": {"a": 7.155, "b": 11.103, "c": 11.31, "alpha": 61.5, "beta": 78.64, "gamma": 72.29}, "sites": [["C", "2i", 0.016, 0.2707, 0.1001], ["C", "2i", 0.0799, 0.3475, 0.9679], ["C", "2i", 0.1314, 0.23, 0.2049], ["C", "2i", 0.2194, 0.7505, 0.2931], ["C", "2i", 0.2232, 0.61, 0.3386], ["C", "2i", 0.235, 0.8044, 0.3787], ["C", "2i", 0.2482, 0.2701, 0.5214], ["C", "2i", 0.244, 0.5215, 0.4757], ["C", "2i", 0.2549, 0.3732, 0.5559], ["C", "2i", 0.2585, 0.3855, 0.9402], ["C", "2i", 0.2575, 0.716, 0.5151], ["C", "2i", 0.2624, 0.5745, 0.5624], ["C", "2i", 0.2721, 0.1334, 0.6229], ["C", "2i", 0.2795, 0.3393, 0.6899], ["C", "2i", 0.3085, 0.0969, 0.754], ["C", "2i", 0.3099, 0.2672, 0.1778], ["C", "2i", 0.3118, 0.2001, 0.7892], ["C", "2i", 0.3226, 0.479, 0.8021], ["C", "2i", 0.3723, 0.3465, 0.0458], ["H", "2i", -0.0097, 0.3797, 0.886], ["H", "2i", 0.082, 0.169, 0.3083], ["H", "2i", 0.1239, 0.7569, 0.8781], ["H", "2i", 0.2144, 0.5692, 0.2705], ["H", "2i", 0.2241, 0.2965, 0.4194], ["H", "2i", 0.2332, 0.9149, 0.3381], ["H", "2i", 0.277, 0.7543, 0.5822], ["H", "2i", 0.3335, -0.0126, 0.8289], ["H", "2i", 0.34, 0.1699, 0.8913], ["H", "2i", 0.4012, 0.2349, 0.2588], ["H", "2i", 0.5089, 0.3784, 0.0239], ["O", "2i", 0.4026, 0.5708, 0.7802], ["N", "2i", 0.2796, 0.4643, 0.6945], ["Br", "2i", 0.1947, 0.8753, 0.1065], ["Br", "2i", 0.2498, 0.9898, 0.5843]], "relaxed_in": "r²SCAN+rVV10", "starting_structure": "a measured one from the Crystallography Open Database"}, "ground_state": {"method": "r²SCAN+rVV10", "program": "dft", "energy_above_hull_meV_per_atom": 252, "magnetic_order": "none"}, "notes_on_the_results": {"notes": ["Every transition is moved up by 0.72 eV, which makes the least direct gap 3.47 eV, as in HSE06. That is also its band gap, to within 0.02 eV.", "The transition across r²SCAN+rVV10's least direct gap, at the zone-boundary point k = (0.5, 0.5, 0), is forbidden or nearly so: its Kane energy 2|p|²/m is under 0.01 eV. The first transition at that point whose mean Kane energy is 1 eV or more lies 0.88 eV higher.", "Some polarisation reaches 1 per μm at 3.51 eV, and at 4.33 eV all of them do, a spread of 0.81 eV. The first polarisation lies at 8° from c and the last at 34° from a, 73° apart.", "Up to 10 eV, the mean ε₂, smoothed by 0.1 eV, has 5 peaks, of which the lowest in energy and the most prominent are 1.5 at 3.8 eV, 5.2 at 4.5 eV, 5.5 at 5.2 eV and 3.7 at 6.1 eV.", "The remaining notes are on the crystal's structure and ground state.", "Its volume ends 6% smaller than in the measured structure from which it began. The calculation leaves out thermal and zero-point expansion."]}, "run_times": {"this_property": ["HSE06 single point with band energies (68 atoms, 12 k-points, bands at 4 k-points): 37 s on 32 vCPUs (AMD EPYC).", "r²SCAN+rVV10 single point with independent-particle optics (68 atoms, 36 k-points, 286 bands, k·p interpolation between the k-points): 69 s on 16 vCPUs (AMD EPYC).", "r²SCAN+rVV10 single point with independent-particle optics (68 atoms, 36 k-points, 1 k-point for the optics, 98 empty bands): 32 s on 16 vCPUs (AMD EPYC).", "Together these used 47 vCPU-minutes."]}}